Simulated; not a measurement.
{"formula": "NiFeSi2O6", "space_group": "C2/c", "property": "band gap and magnetic moments under pressure", "method": {"name": "r²SCAN+U (U = 2.4 eV on Ni and 2.5 eV on Fe), from cells of slightly less and more volume with the shape and atoms relaxed, at 0 K", "program": "dft", "known_error": "In our tests of r²SCAN on nine mostly stiff crystals without moments, the gap's dE/d ln V was on average 1.0 eV from the measured one and its dE/dP 7 meV per GPa, though a soft crystal's error per GPa can be many times that, and those tests say nothing of a magnet's slopes."}, "notes": ["The remaining notes are on the crystal's structure and ground state.", "In our tests on oxides, the gap in r²SCAN with a U missed measured ones by 0.5 eV on average, and was about as often too wide as too narrow.", "r²SCAN+U can choose the wrong magnetic order, or give one to a crystal that really has none."], "caution": "Some of these results are doubtful; see the notes after them.", "values": {"gap_slope_with_pressure_meV_per_GPa": null, "gap_slope_with_log_volume_eV": null, "least_direct_gap_slope_with_log_volume_eV": null, "log_moment_slope_with_log_volume": 0.01, "hydrostatic_bulk_modulus_GPa": 89.8}, "structure": {"cell": {"a": 9.546, "b": 8.905, "c": 5.065, "beta": 104.75}, "sites": [["Ni", "4e", 0, 0.0937, 0.25], ["Fe", "4e", 0, 0.7315, 0.25], ["Si", "8f", 0.2021, 0.4115, 0.276], ["O", "8f", 0.1221, 0.0872, 0.6425], ["O", "8f", 0.1227, 0.2627, 0.1349], ["O", "8f", 0.1478, 0.4497, 0.5539]], "relaxed_in": "r²SCAN+U (U = 2.4 eV on Ni and 2.5 eV on Fe)", "starting_structure": "a calculated one from the Open Quantum Materials Database"}, "ground_state": {"method": "r²SCAN+U", "program": "dft", "energy_above_hull_meV_per_atom": 4, "band_gap_eV": 3.19, "magnetic_order": "antiferromagnetic"}, "notes_on_the_results": {"notes": ["With 2% less and more volume (steps of 0.02 in ln V), and the shape and atoms relaxed, in the same magnetic order, the pressure changes by +2.23 and −1.37 GPa, which is a bulk modulus of 89.8 GPa. Each 1% of volume changes a by 0.39%, b by 0.34% and c by 0.50%, and the angles too.", "The r²SCAN+U gap changes by +9 meV when squeezed and by −23 meV when stretched. Those make no single slope. The squeezed side alone gives a dE/d ln V of −0.46 eV and the stretched side −1.17, and neither counts as a result.", "The least direct gap changes by +9 meV when squeezed and by −23 meV when stretched. Those make no single slope. The squeezed side alone gives a dE/d ln V of −0.46 eV and the stretched side −1.16, and neither counts as a result.", "The integral of the spin density's size, which is 0.60 μB per atom, changes by −0.02% when squeezed and by +0.02% when stretched, so d ln m/d ln V is 0.01.", "The remaining notes are on the crystal's structure and ground state.", "The lowest calculated mixture of competing phases rests on the fitted energy of Ni, with which that metal's compounds are usually off by 0.1 eV for each of its atoms, and seldom by over 0.3. Alloys and other metal-rich compounds of Ni are left out in r²SCAN+U, and one of them might lower the mixture."]}, "run_times": {"this_property": ["r²SCAN+U relaxation in a fixed cell, 9 runs (40 atoms, 108 k-points, spin-polarised): from 68 s (4 steps) to 1.8 min (6 steps) on 16 vCPUs (AMD EPYC), summing to 14 min.", "r²SCAN+U single point with band energies, 3 runs (40 atoms, 108 k-points, spin-polarised): from 47 s (bands at 57 k-points) to 69 s (bands at 58 k-points) on 16 vCPUs (AMD EPYC), summing to 3.0 min.", "Together these used 4.4 vCPU-hours."]}}